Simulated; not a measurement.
{"formula": "SrZrSi2O7", "space_group": "P2_1/c", "property": "Seebeck coefficient against doping and temperature", "of": {"carriers": "electrons"}, "method": {"name": "Boltzmann equation at a constant relaxation time, on r²SCAN's bands with spin–orbit coupling", "program": "The DFT code and BoltzTraP2 26.3.1", "known_error": "In our only tests with gaps over 1 eV in r²SCAN, on three oxides and TiCoSb, whose gaps reach 2.2 eV, it fell short of all 14 measured coefficients, typically by a third. Our checks add no k-points between the lines that a note describes, so a value can occasionally be off by several times what they show, above all where many bands cross near an edge, as in a supercell."}, "notes": ["Each mass is that of one parabolic band with as many electrons and the same conductivity or Seebeck coefficient.", "The values without an axis are for grains of all orientations side by side. In so low a symmetry the axes are the conductivity's principal ones, which are found anew at each doping and temperature.", "While one sign of carrier conducts, the coefficient depends on how the relaxation time changes with energy, and not on its length. The second set of values has scattering in proportion to the density of states, which in doped crystals missed measurements by more, nearly always falling short, and sometimes had the wrong sign.", "Doping only moves the Fermi level in the static crystal's bands, which is crude at 10²¹ per cm³. Phonon drag and polarons are left out, and whether the crystal can be so doped or so heated isn't calculated.", "The remaining notes are on the crystal's structure and ground state.", "The gap in r²SCAN is typically 20 to 30% too narrow, by our tests."], "caution": "Some of these results are doubtful; see the notes after them.", "values": {"net_doping_per_cm3": [1e+18, 1e+19, 1e+20, 1e+21], "seebeck_coefficient_microvolt_per_K": {"300 K": [-709, -511, -313, -120], "600 K": [-772, -574, -376, -178], "900 K": [-810, -612, -414, -215]}, "seebeck_coefficient_with_scattering_by_density_of_states_microvolt_per_K": {"300 K": [-670, -472, -274, -81], "600 K": [-741, -543, -344, -146], "900 K": [-813, -615, -417, -226]}, "seebeck_coefficient_by_axis_microvolt_per_K": {"best conducting": {"300 K": [-702, -504, -306, -109], "600 K": [-760, -561, -363, -163], "900 K": [-796, -598, -399, null]}, "second": {"300 K": [-707, -508, -310, -116], "600 K": [-770, -571, -373, -175], "900 K": [-808, -609, -411, null]}, "third": {"300 K": [-785, -586, -389, -194], "600 K": [-835, -636, -438, -238], "900 K": [-862, -663, -465, -265]}}, "conductivity_over_relaxation_time_1e18_per_ohm_m_s": {"300 K": [0.0033, 0.033, 0.33, 2.6], "600 K": [0.0017, 0.017, 0.16, 1.4], "900 K": [0.001, 0.01, 0.1, 0.92]}, "conductivity_over_relaxation_time_by_axis_1e18_per_ohm_m_s": {"best conducting": {"300 K": [0.005, 0.05, 0.48, 3.7], "600 K": [0.0023, 0.023, 0.23, 1.9], "900 K": [0.0013, 0.013, 0.13, 1.2]}, "second": {"300 K": [0.0044, 0.044, 0.43, 3.4], "600 K": [0.0022, 0.022, 0.21, 1.8], "900 K": [0.0013, 0.013, 0.13, 1.2]}, "third": {"300 K": [0.00062, 0.0062, 0.062, 0.66], "600 K": [0.00055, 0.0055, 0.055, 0.53], "900 K": [0.00044, 0.0044, 0.044, 0.42]}}, "fermi_level_above_the_conduction_band_bottom_eV": {"300 K": [-0.16, -0.1, -0.04, 0.03], "600 K": [-0.39, -0.27, -0.15, -0.02], "900 K": [-0.63, -0.45, -0.27, -0.09]}, "conductivity_mass_in_electron_masses": {"300 K": [8.4, 8.5, 8.7, 11], "600 K": [17, 17, 17, 20], "900 K": [27, 27, 28, 31]}, "seebeck_mass_in_electron_masses": {"300 K": [5.3, 5.3, 5.2, 4.5], "600 K": [4.3, 4.3, 4.3, 3.9], "900 K": [3.9, 3.9, 3.9, 3.7]}, "highest_power_factor_over_relaxation_time_1e10_W_per_m_K2_s": {"300 K": 4.6, "600 K": 4.5, "900 K": 4.2}, "doping_at_that_power_factor_per_cm3": {"300 K": 4e+20, "600 K": 8e+20, "900 K": 1e+21}, "seebeck_coefficient_at_that_power_factor_microvolt_per_K": {"300 K": -189, "600 K": -197, "900 K": -215}, "gap_of_these_bands_eV": 5.52}, "structure": {"cell": {"a": 7.782, "b": 8.085, "c": 10.087, "beta": 111.87}, "sites": [["Sr", "4e", 0.2168, 0.0181, 0.2052], ["Zr", "4e", 0.2437, 0.0112, 0.7543], ["Si", "4e", 0.1754, 0.7139, 0.9599], ["Si", "4e", 0.4353, 0.2477, 0.5421], ["O", "4e", 0.0251, 0.5921, 0.8498], ["O", "4e", 0.1317, 0.5944, 0.406], ["O", "4e", 0.196, 0.7053, 0.1251], ["O", "4e", 0.3103, 0.2301, 0.8752], ["O", "4e", 0.3285, 0.1345, 0.6176], ["O", "4e", 0.3678, 0.6553, 0.9384], ["O", "4e", 0.4884, 0.079, 0.1296]], "relaxed_in": "r²SCAN", "starting_structure": "a measured one from the Crystallography Open Database"}, "ground_state": {"method": "r²SCAN", "program": "dft", "energy_above_hull_meV_per_atom": 9, "magnetic_order": "none"}, "notes_on_the_results": {"notes": ["The electrons are so heavy that they may hop rather than move in bands, which the calculation assumes.", "The bands have a gap of 5.52 eV, against a gap of 5.53 eV without spin–orbit coupling.", "Within 0.3 eV of their bottom, the conduction bands have minima at the zone-boundary point k = (0.5, 0, 0) (one valley), at the zone-boundary point k = (0.5, 0.5, −0.5) (one valley, 0.05 eV higher), at Γ (one valley, 0.10 eV higher), at Γ (one valley, 0.13 eV higher) and further off at other points. Here k is in the reciprocal axes of the conventional cell. Valleys with a barrier of under 15 meV between them count as one. Where two bands cross, the interpolation can make the crossing look like a valley.", "The sums count the calculated bands' states within 1.2 eV of the band edges, with BoltzTraP2's limit on the Fermi function's argument (fd._FD_XMAX) set to 60. For the second set, our script finds the mean squared velocity at each energy in bins of 0.005 meV, on up to eight randomly shifted k-meshes.", "BoltzTraP2 interpolated the bands from 179 k-points that symmetry leaves distinct, and misses further points near the edges by about 1 meV. The crystal's lattice planes lie up to 9.4 Å apart, so each k-point near a band edge was put on a line of 12 across the zone, at right angles to those planes. As a check, the sums were repeated with lines of half as many, and with a Fourier series that is smoother from one line to the next, each time with other random shifts. That changes the given tables of Seebeck coefficients and conductivities by 4% or less, with a coefficient's size taken as at least 86 μV/K and at most 500. Any that it changes by over 5%, or doesn't give, is null, as is an axis's coefficient wherever its conductivity is. So is any mass or power factor that rests on one, or itself changes by over 10%, or whose best doping isn't settled.", "The highest power factor is sought among the dopings of 10¹⁷ to 10²¹ per cm³ that give the coefficient the carriers' own sign, and leave the Fermi level within 0.5 eV of the gap. At 900 K it is still rising at one of those limits."]}, "run_times": {"this_property": ["r²SCAN+SOC single point with band energies, 2 runs (44 atoms, 3×3×3 k-mesh): 49 s (bands at 26 k-points) and 60 s (bands at 37 k-points) on 16 vCPUs (AMD EPYC).", "r²SCAN+SOC single point with band energies, 2 runs (44 atoms, 3×3×3 k-mesh, bands at 73 k-points): 2.6 min each on 16 vCPUs (Intel Xeon).", "BoltzTraP2, band interpolation and Boltzmann transport, 3 runs (44 atoms, 37 bands): from 21 s (92 irreducible k-points) to 22 s (179 irreducible k-points) on 4 vCPUs (AMD EPYC), summing to 64 s.", "BoltzTraP2, band interpolation and search for valleys (44 atoms, 37 bands, 39 irreducible k-points): 2 s on 4 vCPUs (AMD EPYC).", "Together these used 2.0 vCPU-hours."]}}